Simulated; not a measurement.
{"formula": "NbCrNi6", "space_group": "Pmm2", "property": "plasma frequency and Fermi velocity", "method": {"name": "r²SCAN", "program": "The DFT code and BoltzTraP2 26.3.1", "known_error": "In our tests on 28 metals, its plasma frequencies missed the measured ones by 13% in the median and were mostly too high, most of all in the magnets Fe and FeSn, at 1.7 and 2.6 times the measured."}, "notes": ["BoltzTraP2 interpolated the bands from 512 irreducible k-points. The sums over the Fermi surface are at 300 K, without spin–orbit coupling. The plasma frequency is Drude's, unscreened. All electrons are taken to have one mean free path λ, which isn't calculated. Correlations that make electrons heavier are left out.", "These are the figures of the magnetic order that is given, and can change much with that order.", "The remaining notes are on the crystal's structure and ground state.", "r²SCAN puts the magnetic metals Cr, Fe and Co too low in energy beside many of their compounds, so one that has been made can seem unstable, most of all where that element is among its competing phases.", "r²SCAN can give a metal moments that are too large, or that the real one lacks, and can choose the wrong order."], "structure": {"cell": {"a": 4.125, "b": 5.048, "c": 4.425}, "sites": [["Nb", "1a", 0, 0, 0], ["Cr", "1d", 0.5, 0.5, 0.3108], ["Ni", "1b", 0, 0.5, 0.9907], ["Ni", "1c", 0.5, 0, 0.348], ["Ni", "2g", 0, 0.2567, 0.4941], ["Ni", "2h", 0.5, 0.2593, 0.8164]], "relaxed_in": "r²SCAN", "starting_structure": "a guess, made by putting other elements into another crystal's structure, and relaxing or resizing it with learned potentials"}, "values": {"plasma_frequency_eV": 1.65, "rms_fermi_velocity_1e5_m_per_s": 1.33, "resistivity_times_mean_free_path_1e-16_ohm_m2": 26.4, "lowest_plasma_frequency_eV": 1.33, "highest_plasma_frequency_eV": 1.92, "resistivity_times_mean_free_path_along_best_axis_1e-16_ohm_m2": 21.7, "resistivity_times_mean_free_path_along_worst_axis_1e-16_ohm_m2": 34.3}, "ground_state": {"method": "r²SCAN", "program": "dft", "energy_above_hull_meV_per_atom": 23, "magnetic_order": "antiferromagnetic"}, "notes_on_the_results": {"notes": ["The plasma frequency is 1.92 eV along a, 1.65 along b and 1.33 along c, with a root mean square of 1.65. On their own k-mesh, these sums have 0.68 states per eV and atom at the Fermi level.", "The resistivity times λ is 21.7 × 10⁻¹⁶ Ω m² along a, 25.9 along b and 34.3 along c, with a harmonic mean of 26.4."]}, "run_times": {"this_property": ["r²SCAN single point with band energies, 8 runs (16 atoms, 8×8×8 k-mesh, spin-polarised): from 48 s (bands at 86 k-points) to 2.0 min (bands at 256 k-points) on 16 vCPUs (AMD EPYC), summing to 12 min.", "BoltzTraP2, band interpolation and Boltzmann transport, 3 runs (16 atoms, 24 bands): from 7 s (216 irreducible k-points) to 15 s (512 irreducible k-points) on 4 vCPUs (AMD EPYC), summing to 31 s.", "Together these used 3.1 vCPU-hours."]}}